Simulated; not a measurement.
{"formula": "GeSi2P4", "space_group": "P-42m", "property": "electric field gradients and quadrupole couplings", "method": {"name": "r²SCAN", "program": "dft", "known_error": "In our tests on 74 crystals, 83 quadrupole couplings of various elements lay typically 10% from the measured ones, and within 25% four times in five, though small ones can be far off."}, "notes": ["The gradients are for atoms at rest. Vzz is the tensor's principal value of largest size. A coupling is the size of eQVzz/h, for the isotope's tabulated quadrupole moment Q (Stone, IAEA, INDC(NDS)-0833, 2021)."], "caution": "Some of these results are doubtful; see the notes after them.", "values": {"sites": {"Ge": {"Vzz_1e21_V_per_m2": -0.92, "asymmetry": 0.0, "Vzz_axis": "along c", "isotope": "73Ge", "quadrupole_coupling_size_MHz": 4.34, "highest_NQR_line_MHz": 0.724}, "Si": {"Vzz_1e21_V_per_m2": 0.27, "asymmetry": 0.58}, "P": {"Vzz_1e21_V_per_m2": -5.95, "asymmetry": 0.33}}}, "structure": {"cell": {"a": 5.097, "c": 5.192}, "sites": [["Ge", "1a", 0, 0, 0], ["Si", "2f", 0.5, 0, 0.5], ["P", "4n", 0.2785, 0.2785, 0.2343]], "relaxed_in": "r²SCAN", "starting_structure": "a calculated one from the Alexandria database"}, "ground_state": {"method": "r²SCAN", "program": "dft", "energy_above_hull_meV_per_atom": 51, "magnetic_order": "none"}, "notes_on_the_results": {"notes": ["By Löwdin's projections, Ge's p orbital along the axis of Vzz holds 0.85 electrons, and the two across it 0.80 each on average. These counts move charge from anions to cations, so they compare only between sites with like neighbours, and to about 0.03 electron. In our tests an imbalance of under 0.2 electron followed the gradient poorly.", "At Si and P, a coarser mesh of k-points may change the gradient by up to a quarter, or by 0.04 × 10²¹ V/m² where it is small.", "The remaining notes are on the crystal's structure and ground state.", "The ground state's bands, in r²SCAN, touch or overlap only slightly, and that functional can close a real gap."]}, "run_times": {"this_property": ["r²SCAN single point with electric field gradients (7 atoms, 2,816 k-points): 12 s on 16 vCPUs (AMD EPYC).", "r²SCAN single point with electric field gradients (7 atoms, 1,372 k-points): 21 s on 4 vCPUs (AMD EPYC).", "r²SCAN single point (7 atoms, 640 k-points): 16 s on 4 vCPUs (AMD EPYC).", "Together these used 5.7 vCPU-minutes."]}}